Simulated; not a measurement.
{"formula": "Ba2BrF3", "space_group": "P-3m1", "property": "band gap", "method": {"name": "HSE06, without phonons or spin–orbit coupling, but for the values that name the coupling", "program": "dft"}, "notes": ["The change that spin–orbit coupling makes to the gap is from HSE06 made self-consistent with it."], "structure": {"cell": {"a": 4.457, "c": 7.668}, "sites": [["Ba", "2d", "1/3", "2/3", 0.3073], ["Br", "1a", 0, 0, 0], ["F", "1b", 0, 0, 0.5], ["F", "2d", "1/3", "2/3", 0.658]], "relaxed_in": "r²SCAN", "starting_structure": "a calculated one from the Alexandria database"}, "values": {"band_gap_eV": 6.7, "gap_type": "direct", "valence_top_at": "Γ", "conduction_bottom_at": "Γ", "least_direct_gap_eV": 6.7, "band_gap_with_spin_orbit_eV": 6.53, "least_direct_gap_with_spin_orbit_eV": 6.53}, "ground_state": {"method": "r²SCAN", "program": "dft", "energy_above_hull_meV_per_atom": 33, "band_gap_eV": 6.1, "magnetic_order": "none"}, "notes_on_the_results": {"on_the_method": {"known_error": "In our tests on 19 halides to which it gave over 6 eV, HSE06 was 2 eV narrower than the measured gap on average."}}, "run_times": {"this_property": ["HSE06 single point with band energies (6 atoms, 75 k-points, bands at 4 k-points): 15 s on 16 vCPUs (Intel Xeon).", "r²SCAN+SOC single point with band energies (6 atoms, 75 k-points, with a search for the band edges over many further k-points): 3 s on 16 vCPUs (AMD EPYC).", "HSE06+SOC single point (6 atoms, 75 k-points): 14 s on 16 vCPUs (AMD EPYC).", "Together these used 8.5 vCPU-minutes."]}}